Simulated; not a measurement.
{"formula": "FeSb2O3Br2", "space_group": "P-1", "property": "altermagnetism and spin splitting", "method": {"name": "r²SCAN+U+rVV10 (U = 2.5 eV on Fe)", "program": "dft", "known_error": "Its classing of a given order agreed with a second analysis for all 137 antiferromagnets in our tests, so it is as sure as the calculated order and structure."}, "notes": ["These values belong to the calculated collinear order, which may well not be the real one, and another order would have others.", "The values leave out spin–orbit coupling.", "The remaining notes are on the crystal's structure and ground state.", "In our tests on oxides, the gap in r²SCAN with a U missed measured ones by 0.5 eV on average, and was about as often too wide as too narrow.", "r²SCAN+U+rVV10 can choose the wrong magnetic order, or give one to a crystal that really has none."], "values": {"is_altermagnet": false, "largest_spin_moment_within_a_sphere_μB": 3.41}, "structure": {"cell": {"a": 5.359, "b": 8.002, "c": 7.822, "alpha": 89.14, "beta": 80.83, "gamma": 83.06}, "sites": [["Fe", "2i", 0.0198, 0.2873, 0.4789], ["Sb", "2i", 0.4016, 0.9761, 0.7002], ["Sb", "2i", 0.4321, 0.5284, 0.7094], ["O", "2i", 0.2721, 0.4644, 0.489], ["O", "2i", 0.2786, 0.7593, 0.6401], ["O", "2i", 0.2883, 0.0821, 0.4829], ["Br", "2i", 0.1545, 0.7784, 0.2046], ["Br", "2i", 0.2507, 0.292, 0.1282]], "relaxed_in": "r²SCAN+U+rVV10 (U = 2.5 eV on Fe)", "starting_structure": "a guess, made by putting other elements into another crystal's structure, and relaxing or resizing it with learned potentials"}, "ground_state": {"method": "r²SCAN+U+rVV10", "program": "dft", "energy_above_hull_meV_per_atom": 0, "magnetic_order": "antiferromagnetic"}, "notes_on_the_results": {"notes": ["In the calculated order, spins are parallel out to 4.63 Å, and opposed in all of the Fe–Fe pairs at 5.36 Å and in all at 6.13 Å. The real crystal's pattern can be another.", "It isn't an altermagnet, since a translation takes one spin's atoms to the other's, which makes the two spins' bands the same at every k-point. None of the orders that were searched is one."]}}